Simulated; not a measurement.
{"formula": "Na2HPO3·5H2O", "space_group": "Pmn2_1", "property": "one free layer's structure and bands, and the energy to peel it off the crystal", "method": {"name": "r²SCAN+rVV10, with HSE06 for the gap that is marked so", "program": "dft", "known_error": "In our tests its exfoliation energies lay within the wide scatter of measurements for three crystals and 35% under the one measurement for a fourth, the gaps of 11 monolayers were on average a fifth narrower than tunnelling spectra give on a substrate (which itself narrows them), and the ionisation energies of three dichalcogenides were within 0.15 eV of the usual values on a substrate, so that with the narrow gaps their affinities came out 0.4 to 0.6 eV too large, while wide-gap BN's ionisation energy was 1.5 eV too small. Those tests were all without HSE06."}, "notes": ["Energies are for each Å² that the layer has in the crystal.", "The layers touch through hydrogen atoms and may be held by hydrogen bonds, which hold none of the crystals in our tests.", "The layer's values leave out spin–orbit coupling.", "The shortest contact between the crystal's layers is H–O.", "The layer was relaxed with about 14 Å of vacuum between its images, keeping its symmetry, and wasn't tested for distortions or unstable vibrations.", "The space group and the ground state are the bulk crystal's, as are the sizes of the errors in the later notes, though their warnings about the method hold for the layer too.", "The remaining notes are on the crystal's structure and ground state.", "The gap in r²SCAN+rVV10 is typically 20 to 30% too narrow, by our tests."], "caution": "Some of these results are doubtful; see the notes after them.", "structure": {"free_layer": {"layer_group_in_its_standard_setting": "pm2_1n", "cell": {"a": 6.94, "b": 8.231, "gamma": 90.0}, "columns": ["element", "x", "y", "height_Å"], "atoms": [["Na", 0.0, 0.9021, -1.049], ["Na", 0.5, 0.1021, -0.891], ["Na", 0.0, 0.6021, 0.891], ["Na", 0.5, 0.4021, 1.049], ["H", 0.2683, 0.9774, -3.196], ["H", 0.7317, 0.9774, -3.196], ["H", 0.2127, 0.1474, -2.597], ["H", 0.7873, 0.1474, -2.597], ["H", 0.0, 0.5732, -2.492], ["H", 0.386, 0.3978, -1.944], ["H", 0.614, 0.3978, -1.944], ["H", 0.3169, 0.6305, -1.003], ["H", 0.6831, 0.6305, -1.003], ["H", 0.3401, 0.7809, -0.064], ["H", 0.6599, 0.7809, -0.064], ["H", 0.1599, 0.2809, 0.064], ["H", 0.8401, 0.2809, 0.064], ["H", 0.1831, 0.1305, 1.003], ["H", 0.8169, 0.1305, 1.003], ["H", 0.114, 0.8978, 1.944], ["H", 0.886, 0.8978, 1.944], ["H", 0.5, 0.0732, 2.492], ["H", 0.2873, 0.6474, 2.597], ["H", 0.7127, 0.6474, 2.597], ["H", 0.2317, 0.4774, 3.196], ["H", 0.7683, 0.4774, 3.196], ["P", 0.0, 0.4063, -2.165], ["P", 0.5, 0.9063, 2.165], ["O", 0.1852, 0.3361, -2.742], ["O", 0.8148, 0.3361, -2.742], ["O", 0.2428, 0.0307, -2.36], ["O", 0.7572, 0.0307, -2.36], ["O", 0.5, 0.4237, -1.378], ["O", 0.0, 0.3977, -0.626], ["O", 0.243, 0.7102, -0.512], ["O", 0.757, 0.7102, -0.512], ["O", 0.257, 0.2102, 0.512], ["O", 0.743, 0.2102, 0.512], ["O", 0.5, 0.8977, 0.626], ["O", 0.0, 0.9237, 1.378], ["O", 0.2572, 0.5307, 2.36], ["O", 0.7428, 0.5307, 2.36], ["O", 0.3148, 0.8361, 2.742], ["O", 0.6852, 0.8361, 2.742]], "relaxed_in": "r²SCAN+rVV10"}, "bulk_crystal": {"cell": {"a": 7.061, "b": 6.401, "c": 8.981}, "sites": [["Na", "2a", 0, 0.0076, 0], ["Na", "2a", 0, 0.963, 0.424], ["H", "2a", 0, 0.3972, 0.4972], ["H", "4b", 0.1113, 0.6841, 0.1935], ["H", "4b", 0.1673, 0.9453, 0.7569], ["H", "4b", 0.2169, 0.3454, 0.8977], ["H", "4b", 0.208, 0.7137, 0.7969], ["H", "4b", 0.2517, 0.3651, 0.0683], ["P", "2a", 0, 0.3527, 0.6512], ["O", "2a", 0, 0.1162, 0.6669], ["O", "2a", 0, 0.776, 0.192], ["O", "4b", 0.1796, 0.4557, 0.7141], ["O", "4b", 0.2304, 0.8565, 0.8307], ["O", "4b", 0.2371, 0.2631, 0.9882]], "relaxed_in": "r²SCAN+rVV10", "starting_structure": "a measured one from the Crystallography Open Database"}}, "values": {"exfoliation_energy_meV_per_Å2": null, "exfoliation_energy_without_relaxing_the_layer_meV_per_Å2": 64.4, "layer_band_gap_eV": null, "layer_spacing_in_the_crystal_Å": 6.4, "shortest_contact_between_layers_Å": 1.81}, "ground_state": {"method": "r²SCAN+rVV10", "program": "dft", "energy_above_hull_meV_per_atom": 10, "magnetic_order": "none"}, "notes_on_the_results": {"notes": ["As the free layer relaxes it breaks or forms bonds (Na–O goes from 3.63 to 2.37 Å), so it's no longer the crystal's layer. The state of the free layer is in doubt, since its cell was still changing at our limit on its steps. So the relaxed layer's figures are unreliable, and none is given as a value. Its structure is given as its runs left it.", "The layer changes its shape when it's freed, with atoms moving by up to 1.5 Å.", "Where the edges lie is less sure than the gap, since other valleys may come close.", "In HSE06, by the DFT code, at the same positions and without spin–orbit coupling, the layer's gap is 5.92 eV, direct or nearly so. The crystal's gap in HSE06 is 7.18 eV.", "The lowest empty level lies so near the vacuum's that it may be a diffuse state, which spreads out from the layer's faces. Its depth, and so the gap and the affinity, can depend much on the functional."]}, "run_times": {"this_property": ["r²SCAN+rVV10 single point, 10 runs (44 atoms): from 10 s (60 k-points) to 17 s (12 k-points, cell with vacuum) on 16 vCPUs (AMD EPYC), summing to 2.4 min.", "r²SCAN+rVV10 relaxation in a fixed cell, 13 runs (44 atoms): from 19 s (12 k-points, cell with vacuum, 6 steps) to 52 s (12 k-points, cell with vacuum, 16 steps) on 16 vCPUs (AMD EPYC), summing to 6.3 min.", "r²SCAN+rVV10 single point with band energies, 2 runs (44 atoms, 12 k-points, cell with vacuum): 25 s (bands at 12 k-points) and 41 s (bands at 36 k-points) on 16 vCPUs (AMD EPYC).", "HSE06 single point with band energies (44 atoms, 4 k-points, bands at 1 k-point, cell with vacuum): 33 s on 32 vCPUs (AMD EPYC).", "HSE06 single point with band energies (44 atoms, 3×3×3 k-mesh, bands at 1 k-point): 36 s on 16 vCPUs (AMD EPYC).", "Together these used 3.1 vCPU-hours."]}}